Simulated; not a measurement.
{"formula": "K2SbCl5", "space_group": "P2_1/c", "property": "band gap under pressure", "method": {"name": "r²SCAN+rVV10, from cells of slightly less and more volume with the shape and atoms relaxed, at 0 K", "program": "dft", "known_error": "In our tests of r²SCAN on nine mostly stiff crystals without moments, the gap's dE/d ln V was on average 1.0 eV from the measured one and its dE/dP 7 meV per GPa, though a soft crystal's error per GPa can be many times that."}, "notes": ["The slopes leave out spin–orbit coupling, which can change them.", "The remaining notes are on the crystal's structure and ground state.", "The gap of a halide in r²SCAN+rVV10 is typically 25 to 35% too narrow, by our tests."], "caution": "Some of these results are doubtful; see the notes after them.", "values": {"gap_slope_with_pressure_meV_per_GPa": -13.2, "gap_slope_with_log_volume_eV": 0.24, "least_direct_gap_slope_with_log_volume_eV": 0.19, "hydrostatic_bulk_modulus_GPa": 18.0}, "structure": {"cell": {"a": 8.833, "b": 12.242, "c": 8.819, "beta": 110.81}, "sites": [["K", "4e", 0.1223, 0.1267, 0.1565], ["K", "4e", 0.3163, 0.6738, 0.9107], ["Sb", "4e", 0.3177, 0.0074, 0.7998], ["Cl", "4e", 0.0791, 0.1387, 0.7877], ["Cl", "4e", 0.1116, 0.6181, 0.1417], ["Cl", "4e", 0.2594, 0.5953, 0.5525], ["Cl", "4e", 0.3288, 0.0769, 0.5326], ["Cl", "4e", 0.4855, 0.1547, 0.2017]], "relaxed_in": "r²SCAN+rVV10", "starting_structure": "a calculated one from the Materials Project"}, "ground_state": {"method": "r²SCAN+rVV10", "program": "dft", "energy_above_hull_meV_per_atom": 0, "band_gap_eV": 3.61, "band_gap_with_spin_orbit_eV": 3.54, "magnetic_order": "none"}, "notes_on_the_results": {"notes": ["With 2% less and more volume (steps of 0.02 in ln V), and the shape and atoms relaxed, the pressure changes by +0.38 and −0.34 GPa, which is a bulk modulus of 18.0 GPa. Each 1% of volume changes a by 0.29%, b by 0.44% and c by 0.22%, and the angles too.", "The r²SCAN+rVV10 gap changes by −4 meV when squeezed and by +5 meV when stretched, so dE/d ln V is 0.24 eV and dE/dP is −13.2 meV per GPa.", "The least direct gap changes by −3 meV when squeezed and by +4 meV when stretched, so its dE/d ln V is 0.19 eV and its dE/dP is −10.6 meV per GPa.", "A slope of under 1 eV in the volume is within the method's error, so even its sign is unsure."]}, "run_times": {"this_property": ["r²SCAN+rVV10 relaxation in a fixed cell, 9 runs (32 atoms, 48 k-points): from 14 s (1 step) to 64 s (4 steps) on 16 vCPUs, summing to 4.8 min.", "r²SCAN+rVV10 single point with band energies, 3 runs (32 atoms, 12 k-points, bands at 25 k-points): 26 to 28 s each on 16 vCPUs (Intel Xeon), summing to 82 s.", "Together these used 98 vCPU-minutes."]}}